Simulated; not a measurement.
{"formula": "Sr3V2O8", "space_group": "R-3m", "property": "electronic permittivity and Born charges", "method": {"name": "HSE06 perturbation theory, with the ions held, on the structure from r²SCAN", "program": "dft", "known_error": "In our tests of HSE06 on 19 crystals without moments, the electronic permittivity was typically 2% from the measured one, and at worst 35% too low."}, "notes": ["The indices and the reflectance, at normal incidence, hold well below the gap and above the vibrations, and the polarisability is by Clausius and Mossotti's relation. A single permittivity is a mean over directions, and the single index and the reflectance follow from the mean electronic permittivity. The principal indices are listed lowest first, and the birefringence is their spread.", "Tensors have x along a and y in the plane of a and b, and a Born tensor is that of the atom at its site's listed position, with a row for each direction of the field. An element's sites are numbered in the structure's order.", "The remaining notes are on the crystal's structure and ground state.", "In our tests on thirteen oxides of pentavalent V, the gap in r²SCAN was from 13% narrower than the measured one to 30% wider, and more often wider."], "caution": "Some of these results are doubtful; see the notes after them.", "structure": {"cell": {"a": 5.609, "c": 20.119}, "sites": [["Sr", "3a", 0, 0, 0], ["Sr", "6c", 0, 0, 0.202], ["V", "6c", 0, 0, 0.4061], ["O", "6c", 0, 0, 0.322], ["O", "18h", 0.1659, 0.8341, 0.5652]], "relaxed_in": "r²SCAN", "starting_structure": "a measured one from the Crystallography Open Database"}, "values": {"electronic_permittivity": 3.45, "refractive_index": 1.86, "principal_refractive_indices": [1.851, 1.851, 1.87], "birefringence": 0.019, "reflectance_below_the_gap": 0.09, "electronic_polarisability_Å3_per_formula_unit": 19.6, "electronic_permittivity_tensor": [[3.43, 0, 0], [0, 3.43, 0], [0, 0, 3.5]], "born_charges_e": [{"site": "Sr1", "mean": 2.58, "tensor": [[2.79, 0, 0], [0, 2.79, 0], [0, 0, 2.17]]}, {"site": "Sr2", "mean": 2.87, "tensor": [[2.63, 0, 0], [0, 2.63, 0], [0, 0, 3.37]]}, {"site": "V", "mean": 3.55, "tensor": [[3.5, 0, 0], [0, 3.5, 0], [0, 0, 3.65]]}, {"site": "O1", "mean": -1.81, "tensor": [[-1.01, 0, 0], [0, -1.01, 0], [0, 0, -3.43]]}, {"site": "O2", "mean": -1.97, "tensor": [[-2.64, 0.81, 0.57], [0.81, -1.7, -0.33], [0.58, -0.34, -1.56]]}]}, "ground_state": {"method": "r²SCAN", "program": "dft", "energy_above_hull_meV_per_atom": 0, "magnetic_order": "none"}, "notes_on_the_results": {"notes": ["The structure's stability wasn't tested in HSE06. In r²SCAN a vibration at Γ is imaginary, at 67i cm⁻¹."]}, "run_times": {"this_property": ["HSE06 single point (13 atoms, 16 k-points): 8 s on 16 vCPUs (AMD EPYC).", "HSE06 DFPT permittivity and Born charges with their ground state (13 atoms, 16 k-points): 1.8 min on 16 vCPUs (AMD EPYC).", "Together these used 31 vCPU-minutes."]}}